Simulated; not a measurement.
{"formula": "KVO2(SO4)", "space_group": "P2_12_12_1", "property": "lattice thermal conductivity", "of": {"temperature_K": 600}, "method": {"name": "the phonons' Boltzmann equation with three-phonon, four-phonon and isotope scattering, and wave-like tunnelling between branches, on forces from r²SCAN", "program": "The DFT code, phono3py 4.13 and FourPhonon 1.3, with our own scripts for the force constants", "known_error": "In our tests near 300 K, some in PBEsol, crystals that were too anharmonic for this method or had imaginary modes came out at 0.3 to 4 times the measured value."}, "notes": ["The crystal is taken as perfectly ordered, and any mixing of its elements on one kind of site, as in a solid solution, would usually lower the conductivity, and greatly if their masses differ widely.", "An element's sites are numbered in the order in which the structure lists them.", "Wavevectors q are in the reciprocal axes of the conventional cell.", "The remaining notes are on the crystal's structure and ground state.", "In our tests on thirteen oxides of pentavalent V, the gap in r²SCAN was from 13% narrower than the measured one to 30% wider, and more often wider."], "caution": "Some of these results are doubtful; see the notes after them.", "structure": {"cell": {"a": 5.437, "b": 8.322, "c": 11.09}, "sites": [["K", "4a", 0.0286, 0.1911, 0.1388], ["V", "4a", 0.034, 0.6545, 0.9382], ["S", "4a", 0.0343, 0.0509, 0.7892], ["O", "4a", 0.0103, 0.9897, 0.4935], ["O", "4a", 0.0124, 0.1484, 0.8964], ["O", "4a", 0.1138, 0.8869, 0.8105], ["O", "4a", 0.1639, 0.2895, 0.49], ["O", "4a", 0.2, 0.5576, 0.7852], ["O", "4a", 0.2111, 0.1268, 0.6984]], "relaxed_in": "r²SCAN", "starting_structure": "a calculated one from the Materials Project"}, "values": {"conductivity_W_per_m_K": null}, "ground_state": {"method": "r²SCAN", "program": "dft", "energy_above_hull_meV_per_atom": 0, "magnetic_order": "none"}, "notes_on_the_results": {"notes": ["The conductivity isn't settled, since the calculation gives its phonons a mean width of 11.7% of their frequencies, which is too wide for the method, whose limit is 8%. That width may be the method's error, since the crystal has stiff bonds, with phonons up to 1292 cm⁻¹, and where such bonds swing, as in a molecular ion, this method can overstate four-phonon scattering. Without four-phonon scattering, whose calculated rates are unsure once they are so high, the mean width would be 5.7%. The fitted force constants give no imaginary phonon.", "The solution itself came to 0.90 W/(m K), as a mean over directions. That and the figures below may be far off, and count as no values. In our tests, crystals that were too anharmonic mostly came out at 0.4 to 0.9 times their measured conductivities, but CuI at 4 times. The force constants were fitted to the forces in 70 randomly displaced supercells, with Born charges found by perturbation theory with r²SCAN.", "By direction, the solution came to 1.12 W/(m K) along a, 0.78 along b and 0.78 along c.", "The heat capacity is 2.60 MJ/(m³ K). In displacements as large as classical thermal motion's, the cubic forces are 20% of the harmonic ones. The strongest bonds set that figure, which says little of a loosely held atom. Over all the modes, most of which carry little heat, the phonons' widths are on average 11.7% of their frequencies, and would be 5.7% without four-phonon scattering. Four-phonon collisions make 33% of the scattering of those that carry the heat.", "Half of the heat is carried by phonons below 219 cm⁻¹, and nine tenths below 790, in a spectrum that reaches 1292 and whose widest gap runs from 1052 to 1150. Half is carried by free paths of over 1.2 nm, in modes that hold 2.4% of the heat capacity. Half is carried by phonons that are faster than 2.3 km/s, and half by those that live longer than 0.30 ps. These medians follow whichever modes still carry the heat, so more scattering can raise them.", "By frequency, in steps of 100 cm⁻¹ from zero, the shares of the heat are 45, 4, 4, 5, 4, 1, 10, 18 and 7%, with 3% above 900. By branch, counted from the lowest at each wavevector, the first 6 carry 12, 13, 11, 3, 1 and 1%, and the other 102 together 59%.", "These are the 8 modes with the largest shares of the heat on this mesh of 135 wavevectors, each with its number of equivalent wavevectors, its frequency, speed and lifetime, and their joint share: branch 3 at q = (1/9, 0, 0), ×2, 28 cm⁻¹, 4.1 km/s, 2.7 ps, 2.3%; branch 86 at q = (1/9, 1/5, 0), ×4, 700 cm⁻¹, 14 km/s, 0.16 ps, 2.2%; branch 1 at q = (1/9, 0, 1/3), ×4, 27 cm⁻¹, 2.5 km/s, 2.4 ps, 2.0%; branch 2 at q = (1/9, 0, 0), ×2, 19 cm⁻¹, 2.3 km/s, 7.0 ps, 1.9%; branch 3 at q = (1/9, 1/5, 0), ×4, 39 cm⁻¹, 3.5 km/s, 1.3 ps, 1.8%; branch 85 at q = (2/9, 2/5, 1/3), ×8, 714 cm⁻¹, 8.1 km/s, 0.19 ps, 1.6%; branch 86 at q = (2/9, 2/5, 1/3), ×8, 721 cm⁻¹, 8.9 km/s, 0.15 ps, 1.5%; branch 1 at q = (0, 0, 1/3), ×2, 23 cm⁻¹, 2.5 km/s, 2.7 ps, 1.5%. The modes nearest Γ also stand for the longer waves that the mesh misses, so their shares, and those of the lowest frequencies, depend on the mesh. The four-phonon rates are sampled at random, so the lifetime and share of a mode that is scattered mostly that way can be far off.", "It would be 22% higher without four-phonon scattering, 1% higher with one isotope of each element, and the same by relaxation times, which treat every collision as resisting the flow. Tunnelling between modes gives 63% of it, or 0.57 W/(m K), which is left out of the shares of the heat above. Our own correction for the longest sound waves, which phono3py's mesh samples poorly, gives 3% of the conductivity. In grains of 100 nm, whose walls scatter every phonon, it is 0.89 W/(m K), or 99% as much. That includes 0.57 W/(m K) of tunnelling, which was calculated again with the walls' scattering added to the modes' widths. Of the heat in those grains, tunnelling aside, half is carried below 235 cm⁻¹ and nine tenths below 791, and the lowest three branches carry 34%. With tunnelling, the conductivity within such a grain is 1.11 W/(m K) along a, 0.78 along b and 0.78 along c. Tunnelling isn't calculated again for the mean values without four-phonon scattering and with one isotope of each element, but is held at 0.57 W/(m K).", "By the fitted force constants, the lowest optical mode at Γ is 37 cm⁻¹, with 64% of its kinetic energy on O (21% on O1 and 19% on O4) and 30% on V; and the lowest mode of the waves that double the cell, at q = (0, 1/2, 1/2), is 32 cm⁻¹, moving the atoms mostly along a, with 56% of its kinetic energy on O (17% on O1 and 17% on O4) and 32% on V. Under 40 cm⁻¹ the fit can be off by tens of cm⁻¹, and can hide a weak instability. A mode can be low because its atoms are heavy, so these shares needn't show which atom is held most loosely.", "At 600 K its phonons are strongly damped. Heat then also shifts their frequencies, which is left out, and can change the value by a third or more. The widths and the four-phonon share may be too high, and the conductivity too low, since the crystal has stiff bonds, with phonons up to 1292 cm⁻¹, and where such bonds swing, as in a molecular ion, this method can overstate four-phonon scattering.", "A separate calculation of its harmonic spectrum, by frozen waves, found no imaginary mode at its own wavevectors."]}, "run_times": {"this_property": ["Drawing of randomly displaced supercells: 4 s on 4 vCPUs (AMD EPYC).", "r²SCAN single point, 74 runs: from 8 s (108 atoms, 2 k-points) to 89 s (180 atoms, 4 k-points) on 16 vCPUs, summing to 36 min.", "r²SCAN DFPT permittivity and Born charges with their ground state (36 atoms, 36 k-points, further k-points of its own for the field's response): 1.8 min on 16 vCPUs (Intel Xeon).", "phono3py and FourPhonon, phonon Boltzmann transport with three-phonon scattering and randomly sampled four-phonon processes, after a fit of force constants to given forces (36 atoms, 135 three-phonon q-points): 11 min on 16 vCPUs (AMD EPYC).", "Together these used 13 vCPU-hours."]}}